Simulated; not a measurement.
{"formula": "Tl2InPuCl6", "space_group": "P2_1/c", "property": "magnetic ground state among collinear orders", "method": {"name": "r²SCAN+U (U = 1 eV on Pu)", "program": "dft", "known_error": "Our tests don't give its error for the magnetic order of a compound of Np or Pu, and it can choose the wrong order, or give one to a crystal that really has none."}, "notes": ["The moments are spins alone, and a site's is that within a sphere whose radius is about 0.4 of its atom's shortest bond.", "The values with spin–orbit coupling rest on a further run, with no atom moved and the spins started along c. All the others leave it out. A small change in an actinide's spin doesn't show that the coupling matters little.", "The moments on plutonium are the spins alone, without the orbital moment, which opposes the spin and is usually as large or larger. The real moments on plutonium, and their order, may be quite different, or they may vanish. With five 5f electrons plutonium's real moment is about 1 μB at most, and with six it is zero, so a larger spin here doesn't mean a larger real moment.", "This is the lowest state found from six collinear starts.", "With spin–orbit coupling a gap in r²SCAN+U is usually too narrow, so it needn't be nearer the real one than the gap without."], "caution": "Some of these results are doubtful; see the notes after them.", "structure": {"cell": {"a": 7.379, "b": 8.319, "c": 12.428, "beta": 121.05}, "sites": [["Tl", "4e", 0.2009, 0.0822, 0.7385], ["In", "2a", 0, 0, 0], ["Pu", "2d", 0.5, 0, 0.5], ["Cl", "4e", 0.1468, 0.1625, 0.4562], ["Cl", "4e", 0.2616, 0.7235, 0.4206], ["Cl", "4e", 0.4089, 0.0658, 0.2624]], "relaxed_in": "r²SCAN+U (U = 1 eV on Pu)", "starting_structure": "a calculated one from the Alexandria database"}, "values": {"magnetic_order": "ferromagnetic", "kind_of_order_is_decided_in_this_method": false, "net_moment_μB_per_formula_unit": 5.0, "magnetisation_T": 0.18, "site_moments_μB": {"Pu": 4.72}, "with_spin_orbit": {"sizes_of_spin_moments_μB": {"Pu": 4.55}, "net_spin_moment_μB_per_formula_unit": 4.85}, "without_it_on_the_same_k_points": {"sizes_of_spin_moments_μB": {"Pu": 4.72}, "net_spin_moment_μB_per_formula_unit": 5.0}}, "ground_state": {"method": "r²SCAN+U", "program": "dft", "energy_above_hull_meV_per_atom": 41}, "notes_on_the_results": {"notes": ["The magnetic order is undecided, since the lowest states are too close to rank with confidence. One of them has opposed spins and no net moment, and the values are for another. The spins lie 7.4 Å or more apart and hardly couple, so they would be paramagnetic at all but the lowest temperatures.", "The electrons with a U may settle in several states, and this is the lowest that a search found in this cell."]}}